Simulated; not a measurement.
{"formula": "Ni3Pd2", "space_group": "R-3m", "property": "a calculation that gave no result", "of": {"calculation": "a search for hops in a learned potential", "settings": {"ion": "Ni", "by": "interstitial"}}, "method": {"name": "a search for hops in a learned potential, for the crystal as relaxed in r²SCAN", "program": "UPET 0.3.1, and the DFT code"}, "notes": ["The remaining notes are on the crystal's structure and ground state.", "r²SCAN can give a metal moments that are too large, or that the real one lacks, and can choose the wrong order."], "caution": "The crystal's structure or ground state is in some doubt; see the notes after the results.", "structure": {"cell": {"a": 2.64, "c": 31.405}, "sites": [["Ni", "3a", 0, 0, 0], ["Ni", "6c", 0, 0, 0.3949], ["Pd", "6c", 0, 0, 0.2048]], "relaxed_in": "r²SCAN", "starting_structure": "a calculated one from the Alexandria database"}, "ground_state": {"method": "r²SCAN", "program": "dft", "energy_above_hull_meV_per_atom": 77, "magnetic_order": "antiferromagnetic", "kind_of_order_is_decided_in_this_method": false}, "notes_on_the_results": {"notes": ["The search found no supercell of up to 16 cells that keeps a defect 7 Å from its images in this crystal.", "The remaining notes are on the crystal's structure and ground state.", "The magnetic order is undecided, since the lowest states are too close to rank with confidence."]}}